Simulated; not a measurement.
{"material": "amorphous Si₅₈Al₃₅Ca₇ oxynitride with 14% N", "family": "silicate glasses and oxynitrides", "design": {"base": "Si", "second": "Ca", "second_percent": 7, "third": "Al", "third_percent": 35, "fourth": null, "fourth_percent": 0, "nitrogen": 14}, "nominal_atomic_percent": {"Al": 13.26, "Ca": 2.65, "N": 8.7, "O": 53.43, "Si": 21.97}, "method": "One cell of this glass, which learned potentials quenched from the melt and DFT then relaxed. One cell's values scatter about the glass's. Springs kept the hot anions from pairing. So fast a quench leaves more disorder than a real glass has, and the composition may really crystallise or unmix. VASP then calculated the cells in r²SCAN+rVV10 at one k-point, without spin. A cell counts as relaxed if no force is over 0.15 eV/Å. A learned potential proposes how the ions follow a strain or a field, and directions in which it slides are pinned. That can leave one cell's modulus a fifth too high. The moduli are Voigt's averages, an upper bound. Neighbours are counted within 1.32 times the cation's usual distance to its three nearest anions, and their means are over the cations. The mean bond length averages each kind of bond's median. The formation energy is from the elements' crystals and molecules, whose runs had their own cutoff and k-meshes, with no correction. The electrons' responses are plain r²SCAN's. The spectrum is of independent electrons on a finer mesh, with the empty bands raised by HSE06's shift. Tauc's line is fitted where α is 30,000 to 200,000 per cm, and no gap is given where it ends well below the cells' lowest transitions. The index is at 633 nm, from ε∞ in a finite field, with that spectrum's dispersion.", "check_against_measurements": {"summary": "Against measurements on dense films and bulk glasses of oxides and oxynitrides, this method's mean error, and its root-mean-square error in a change, were: density 1% low and 5% (45 cases); Young's modulus 18% low and 21% (29 cases); index 1% high and 3% (34 cases); dielectric constant κ 3% low and 37% (76 cases); Tauc gap 13% low and 23% (31 cases, and 1 with no value). Over amorphous materials of all sorts, they were 1% high and 2% for 50 bond lengths, and 1% high and 13% for 53 coordination numbers. No formation energy or thermal conductivity was compared.", "properties": {"density": {"bar": "met", "least_change_taken_as_resolved": "12%"}, "Young's modulus": {"bar": "missed, with an error in a change of 21% (23% among films), against a bar of 11% and 64% for predicting no change", "least_change_taken_as_resolved": "26%"}, "refractive index": {"bar": "missed, with an error in a change of 4.1% among films, against a bar of 3.5% and 19% for predicting no change", "least_change_taken_as_resolved": "7%"}, "dielectric constant κ": {"bar": "missed, with an error in a change of 37% (45% among films), against a bar of 15% and 90% for predicting no change", "least_change_taken_as_resolved": "57%"}, "Tauc gap": {"bar": "missed, with an error in a change of 23%, against a bar of 9% and 39% for predicting no change", "least_change_taken_as_resolved": "26%"}, "mean bond length": {"bar": "missed, with an error in a change of 2.7% among films, against a bar of 2% and 22% for predicting no change", "least_change_taken_as_resolved": "4%"}, "mean coordination number": {"bar": "missed, with an error in a change of 13% (15% among films), against a bar of 10% and 69% for predicting no change", "least_change_taken_as_resolved": "17%"}}}, "atoms_in_the_cell": {"Al": 13, "Ca": 3, "N": 9, "O": 53, "Si": 22}, "density_g_per_cm3": 2.469, "youngs_modulus_gpa": 95.26, "mean_coordination": 4.211, "mean_bond_length_angstrom": 1.793, "formation_energy_ev_per_atom": -2.751, "static_dielectric_constant": 5.59, "refractive_index": 1.584, "tauc_gap_ev": 6.132, "bulk_modulus_gpa": 66.175, "shear_modulus_gpa": 37.799, "electronic_dielectric_constant": 2.47, "hse06_gap_between_levels_at_gamma_ev": 4.703, "failures": [], "structure_from_the_learned_potential": {"cubic_cell_side_angstrom": 11.156, "positions_angstrom": {"Al": [[10.236, 7.671, 1.546], [4.559, 6.169, 5.152], [0.39, 5.057, 7.381], [4.296, 4.089, 2.579], [8.852, 5.306, 5.375], [7.856, 1.53, 9.822], [10.7, 10.853, 9.392], [2.434, 6.463, 3.627], [8.336, 8.176, 4.04], [6.452, 2.377, 7.93], [6.021, 0.123, 0.532], [8.99, 3.068, 4.097], [2.17, 9.791, 8.437]], "Ca": [[7.095, 10.423, 8.02], [10.221, 8.463, 7.113], [4.097, 0.789, 5.743]], "N": [[6.468, 9.89, 1.69], [5.519, 3.162, 3.668], [1.828, 1.608, 5.058], [9.502, 4.813, 3.805], [9.789, 5.576, 6.936], [7.373, 8.369, 10.665], [0.776, 2.672, 0.15], [3.036, 8.587, 7.319], [8.996, 2.55, 10.832]], "O": [[2.905, 6.695, 5.416], [7.444, 4.864, 0.418], [3.323, 10.034, 1.489], [2.798, 3.345, 2.088], [7.231, 9.435, 4.28], [3.991, 5.597, 3.554], [5.219, 10.191, 6.637], [7.28, 6.162, 7.627], [5.411, 7.527, 6.146], [5.639, 6.333, 10.25], [7.007, 0.137, 10.301], [7.954, 1.985, 3.24], [0.906, 4.135, 8.821], [9.279, 7.351, 8.919], [4.244, 0.141, 10.645], [9.201, 9.879, 9.099], [4.926, 4.752, 1.122], [7.761, 3.816, 5.355], [2.276, 9.546, 10.17], [6.921, 3.185, 9.519], [8.506, 8.051, 2.23], [1.284, 1.172, 2.38], [0.055, 1.613, 9.212], [7.882, 1.355, 8.064], [5.457, 4.921, 5.818], [10.532, 5.978, 1.543], [10.044, 8.439, 0.015], [0.469, 9.979, 8.205], [7.723, 6.763, 5.069], [0.181, 10.661, 4.18], [10.28, 2.317, 5.03], [0.057, 8.503, 2.697], [2.731, 10.611, 3.906], [3.028, 0.122, 8.182], [5.584, 8.452, 8.5], [4.685, 8.711, 10.873], [1.052, 8.486, 5.387], [0.971, 4.001, 6.122], [1.054, 6.719, 7.34], [0.944, 5.722, 3.627], [2.786, 2.297, 9.56], [5.807, 2.432, 6.301], [7.859, 8.636, 6.889], [10.374, 0.229, 11.041], [9.801, 8.578, 4.847], [8.916, 4.888, 9.426], [5.793, 0.469, 3.768], [2.614, 8.004, 2.938], [6.277, 7.03, 1.527], [4.773, 9.185, 3.651], [5.13, 1.494, 8.588], [5.984, 1.598, 1.424], [0.173, 3.513, 2.542]], "Si": [[0.046, 9.049, 4.181], [7.074, 7.332, 6.506], [4.692, 8.786, 7.121], [3.777, 1.057, 9.25], [1.246, 2.81, 9.641], [7.16, 8.393, 1.253], [10.509, 1.825, 10.864], [1.996, 7.616, 6.411], [6.044, 5.697, 0.575], [0.628, 2.676, 5.361], [1.366, 2.708, 1.782], [3.53, 9.82, 11.081], [8.101, 3.948, 10.429], [6.121, 3.596, 5.204], [6.113, 10.07, 3.357], [3.322, 9.405, 2.976], [10.841, 5.067, 2.848], [6.373, 1.844, 2.969], [8.809, 5.936, 8.233], [1.441, 0.492, 3.854], [8.962, 8.529, 10.018], [5.811, 7.918, 10.02]]}}, "structure_relaxed_by_dft": {"cubic_cell_side_angstrom": 11.153, "positions_angstrom": {"Al": [[10.236, 7.674, 1.541], [4.563, 6.178, 5.137], [0.379, 5.062, 7.38], [4.294, 4.082, 2.58], [8.842, 5.3, 5.372], [7.852, 1.529, 9.829], [10.695, 10.859, 9.378], [2.433, 6.457, 3.626], [8.335, 8.155, 4.038], [6.455, 2.388, 7.936], [6.015, 0.121, 0.53], [8.983, 3.062, 4.105], [2.167, 9.794, 8.432]], "Ca": [[7.095, 10.432, 8.004], [10.213, 8.471, 7.111], [4.104, 0.791, 5.714]], "N": [[6.477, 9.893, 1.695], [5.511, 3.153, 3.673], [1.824, 1.605, 5.055], [9.498, 4.804, 3.804], [9.775, 5.568, 6.932], [7.376, 8.366, 10.663], [0.779, 2.663, 0.151], [3.038, 8.588, 7.315], [8.993, 2.554, 10.844]], "O": [[2.914, 6.705, 5.406], [7.456, 4.878, 0.428], [3.336, 10.04, 1.491], [2.803, 3.329, 2.09], [7.233, 9.414, 4.279], [3.985, 5.585, 3.552], [5.224, 10.197, 6.624], [7.265, 6.167, 7.636], [5.408, 7.532, 6.14], [5.645, 6.331, 10.248], [7.006, 0.131, 10.299], [7.952, 1.992, 3.225], [0.889, 4.131, 8.818], [9.275, 7.353, 8.913], [4.248, 0.138, 10.638], [9.203, 9.878, 9.085], [4.937, 4.739, 1.126], [7.755, 3.809, 5.349], [2.266, 9.558, 10.168], [6.927, 3.192, 9.521], [8.511, 8.037, 2.228], [1.273, 1.164, 2.38], [0.05, 1.605, 9.213], [7.884, 1.364, 8.068], [5.46, 4.933, 5.807], [10.533, 5.978, 1.541], [10.053, 8.439, 0.009], [0.469, 9.988, 8.191], [7.716, 6.755, 5.069], [0.169, 10.658, 4.183], [10.271, 2.312, 5.043], [0.064, 8.504, 2.69], [2.723, 10.606, 3.907], [3.045, 0.118, 8.176], [5.588, 8.455, 8.492], [4.683, 8.708, 10.865], [1.06, 8.497, 5.384], [0.968, 4.004, 6.123], [1.046, 6.722, 7.326], [0.935, 5.728, 3.635], [2.78, 2.29, 9.555], [5.799, 2.435, 6.311], [7.86, 8.634, 6.89], [10.357, 0.221, 11.033], [9.804, 8.545, 4.843], [8.914, 4.89, 9.424], [5.802, 0.467, 3.78], [2.618, 7.997, 2.936], [6.271, 7.035, 1.531], [4.773, 9.185, 3.66], [5.142, 1.507, 8.606], [5.957, 1.592, 1.426], [0.179, 3.513, 2.543]], "Si": [[0.046, 9.044, 4.179], [7.067, 7.331, 6.505], [4.692, 8.792, 7.115], [3.785, 1.057, 9.248], [1.239, 2.806, 9.638], [7.163, 8.395, 1.254], [10.501, 1.821, 10.876], [1.999, 7.618, 6.405], [6.047, 5.699, 0.579], [0.627, 2.669, 5.374], [1.367, 2.701, 1.782], [3.528, 9.816, 11.079], [8.105, 3.952, 10.436], [6.112, 3.594, 5.207], [6.119, 10.064, 3.361], [3.324, 9.403, 2.977], [10.836, 5.065, 2.848], [6.367, 1.842, 2.967], [8.801, 5.936, 8.23], [1.431, 0.49, 3.857], [8.963, 8.532, 10.014], [5.817, 7.921, 10.015]]}}, "run_times": ["melt and quench on the learned potential PET-MAD-S 1.6 (with VASP's single points, to correct its pressure), 6 runs (98 to 101 atoms): 6,014 to 8,423 s each on 4 vCPUs (AMD EPYC).", "r²SCAN+rVV10 relaxation in VASP, 6 runs (98 to 101 atoms): 360 to 756 s each on 16 vCPUs (AMD EPYC, Intel Xeon).", "r²SCAN response to a field in VASP, 4 runs (100 to 101 atoms): 1,109 to 1,699 s each on 16 vCPUs (AMD EPYC, Intel Xeon).", "r²SCAN+rVV10 force constants in VASP, 4 runs (100 to 101 atoms): 394 to 684 s each on 16 vCPUs (AMD EPYC, Intel Xeon).", "r²SCAN+rVV10 elastic constants in VASP, 6 runs (98 to 101 atoms): 814 to 1,088 s each on 16 vCPUs (AMD EPYC, Intel Xeon).", "HSE06 levels in VASP, 4 runs (100 to 101 atoms): 140 to 217 s each on 16 vCPUs (AMD EPYC, Intel Xeon).", "r²SCAN optical spectrum in VASP, 4 runs (100 to 101 atoms): 568 to 705 s each on 16 vCPUs (AMD EPYC).", "r²SCAN response to a field in VASP (again, by damped steps, as the Born charges had missed their sum rule) (101 atoms): 1,323 s on 16 vCPUs (Intel Xeon)."]}